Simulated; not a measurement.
{"formula": "LaS", "space_group": "Fm-3m", "property": "the optical frequencies, with the atoms that move in each", "method": {"name": "lattice dynamics at Γ, starting from the crystal as relaxed in revTPSS", "program": "VASP 6.6.1", "run_in": "revTPSS", "as_run": ["VASP calculated the vibrations at Γ from displacements in revTPSS, for the relaxed crystal."], "in_general": "The harmonic frequencies at the zone centre of the primitive cell are calculated in the ground state's own method and magnetic order, for a metal or an insulator. They leave out the longitudinal shift, anharmonicity and the rest of the zone, so they can't show that a crystal is stable. Against 15 or more crystals' measurements, r²SCAN's and HSE06's highest frequency was typically 2 or 3% off, more if soft. Our DFT code gives the force constants, or VASP the forces on displaced atoms, from which our own scripts take them. The scripts impose the crystal's symmetry and the acoustic sum rule, and find the modes."}, "notes": ["VASP calculated the vibrations at Γ from displacements in revTPSS, for the relaxed crystal."], "values": {"lowest_optical_vibration_at_Γ_in_cm⁻¹": 266, "highest_vibration_at_Γ_without_the_longitudinal_shift_in_cm⁻¹": 266}, "structure": {"cell": {"a": 5.863}, "sites": [["La", "4a", 0, 0, 0], ["S", "4b", 0.5, 0.5, 0.5]], "relaxed_in": "revTPSS", "starting_structure": "a measured one from the Crystallography Open Database"}, "notes_on_the_results": {"notes": ["Optical vibrations at Γ in cm⁻¹: 266 (×3). Its kinetic energy is 81% S and 19% La.", "Each element's frequency in cm⁻¹, if one of its atoms moved in every primitive cell, all in step, with the other atoms held, as a root mean square over sites and directions: La 115 and S 240. The root mean square of all the frequencies at Γ, with the three acoustic ones as zero, is 188 cm⁻¹."]}, "run_times": {"this_calculation": ["VASP, revTPSS forces in one displaced cell for Γ phonons, 2 runs (2 atoms, 16×16×16 k-mesh): 55 to 63 s each on 16 vCPUs (AMD EPYC)."]}}